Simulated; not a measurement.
{"formula": "HfAl3", "space_group": "I4/mmm", "property": "phonon-limited electrical resistivity", "method": {"name": "Harmonic phonons and their coupling to the electrons by linear response in r²SCAN, without spin–orbit coupling, and then the Boltzmann equation, whose result our own script scales to the converged plasma energy", "program": "dft", "known_error": "In our tests it gave 0.35 to 1.6 times the measured resistivities of 37 compounds, and typically 0.85 times."}, "notes": ["The mesh of phonons stands for a supercell 12 Å wide. The electrons' smearing of 0.4 eV, with which the phonons were calculated, can hide a weak charge-density wave. For the sums over the Fermi surface, the phonons and their coupling were interpolated onto a much denser mesh.", "The resistivity that is given without an axis is the inverse of the conductivity's mean over directions, the mean free path is a mean too, and the plasma energy a root mean square.", "In our tests on 20 superconductors, λ in r²SCAN was typically 1.5 times the value inferred from experiment."], "caution": "Some of these results are doubtful; see the notes after them.", "structure": {"cell": {"a": 3.921, "c": 8.858}, "sites": [["Hf", "2a", 0, 0, 0], ["Al", "2b", 0, 0, 0.5], ["Al", "4d", 0, 0.5, 0.25]], "relaxed_in": "r²SCAN", "starting_structure": "a calculated one from the Materials Project"}, "values": {"resistivity_300K_microohm_cm": 9.5, "resistivity_by_axis_300K_microohm_cm": {"a": 9.2, "c": 10}, "resistivity_rise_300K_percent_per_K": 0.39, "resistivity_77K_microohm_cm": 1.0, "resistivity_of_8nm_wire_along_best_of_three_axes_300K_microohm_cm": 27, "current_weighted_mean_free_path_300K_nm": 17, "drude_lifetime_300K_fs": 21, "electronic_thermal_conductivity_by_wiedemann_franz_300K_W_per_m_K": 77, "plasma_energy_eV": 5.0, "plasma_energy_by_axis_eV": {"a": 5.2, "c": 4.7}, "root_mean_square_fermi_speed_1e6_m_per_s": 0.75, "states_of_both_spins_at_fermi_level_per_eV_per_atom": 0.29, "electron_phonon_coupling_lambda": 0.21, "transport_electron_phonon_coupling": 0.22, "phonon_energy_below_which_half_of_the_transport_coupling_lies_meV": 25, "phonon_energy_below_which_half_of_the_resistivity_at_77K_lies_meV": 16}, "ground_state": {"method": "r²SCAN", "program": "dft", "energy_above_hull_meV_per_atom": 14, "magnetic_order": "none"}, "notes_on_the_results": {"notes": ["In μΩ cm, the resistivity is 1207 times the transport coupling, λ_tr, over the square of the plasma energy in eV, times 0.91 for how fully 300 K excites the phonons, and times 0.99 for the rest: the current favours the states that scatter least, and the bands change within kT of the Fermi level. The rise with temperature and the value at 77 K are by Ziman's formula, which at 77 K lay 10 to 80% above the full Boltzmann equation in our tests.", "The wire is a square one along c, the best of three directions at right angles, whose walls scatter every electron diffusely. Wires in other directions may differ: in our two tests on cubic metals, they gave up to 7% more in NiAl, and about twice as much in ReO₃.", "The mean free path isn't scaled to the converged plasma energy, and its convergence with the mesh for the Fermi surface wasn't checked. With an eighth of the points on the mesh for the Fermi surface, the resistivity comes out within 1%, and the wire's differs by under 1%. The full mesh's density of states is within 3% of the converged one. The phonons' own mesh wasn't refined. The phonons were calculated directly at none of the wavevectors that would double the primitive cell, so an instability there could be missed.", "The remaining notes are on the crystal's structure and ground state.", "The crystal lies 14 meV per atom above another structure of this formula, one from the Materials Project in space group I4/mmm too but with its atoms arranged differently."]}, "run_times": {"this_property": ["r²SCAN single point (4 atoms, 128 k-points): 4 s on 4 vCPUs (Intel Xeon Platinum 8488C).", "r²SCAN relaxation, 2 runs (4 atoms, 4 steps): 9 s (600 k-points) and 10 s (3,200 k-points) on 4 vCPUs.", "r²SCAN DFPT electron–phonon coupling with its ground state, Boltzmann resistivity and Eliashberg equations (4 atoms, 9×9×9 k-mesh, 3×3×3 q-mesh, 26×26×26 fine k- and q-mesh): 11 min on 16 vCPUs (Intel Xeon).", "Together these used 3.0 vCPU-hours."]}}